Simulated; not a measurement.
{"formula": "KAuTe", "space_group": "Pmma", "property": "relaxed structure and formation energy", "method": {"name": "r²SCAN+rVV10", "program": "our DFT code"}, "notes": ["A learned potential took the relaxation's first steps, and DFT finished it. No distortion of lower symmetry was looked for, except any that an order of spins or orbitals brings, so the crystal may be unstable against one.", "The values with spin–orbit coupling rest on a further run, with no atom moved. All the others leave it out. In our tests on six compounds, our DFT code and VASP differed by 0.01 eV per atom on average in the coupling's effect on the formation energy.", "The hull is built from a list of measured and predicted phases of these elements, in the same method. Most of those were relaxed by a learned potential and then loosely by DFT, which in a few left the potential's cell as it was.", "In our tests the cohesive energies of 22 transition metals missed by 0.4 eV per atom on average, and a compound carries its elements' errors in proportion.", "The formation energy is relative to bcc K, fcc Au and trigonal Te.", "Without spin–orbit coupling, a narrow gap in r²SCAN+rVV10 of a compound of Sb, Te, Hg or Tl can be too wide as well as too narrow.", "With spin–orbit coupling a gap in r²SCAN+rVV10 is usually too narrow, so it needn't be nearer the real one than the gap without."], "structure": {"cell": {"a": 5.705, "b": 4.791, "c": 7.206}, "sites": [["K", "2e", 0.25, 0, 0.294], ["Au", "2b", 0, 0.5, 0], ["Te", "2f", 0.25, 0.5, 0.6937]], "relaxed_in": "r²SCAN+rVV10", "before_relaxation": {"source": "a calculated one from the Alexandria database", "space_group": "Pmma", "cell": {"a": 5.862, "b": 4.984, "c": 7.246}, "sites": [["K", "2e", 0.25, 0, 0.2922], ["Au", "2b", 0, 0.5, 0], ["Te", "2f", 0.25, 0.5, 0.6949]]}}, "values": {"formation_energy_eV_per_atom": -0.716, "energy_above_hull_meV_per_atom": 13, "cohesive_energy_eV_per_atom": 3.13, "band_gap_eV": 0.91, "gap_is_direct": true, "least_direct_gap_eV": 0.91, "density_g_per_cm3": 6.13, "volume_Å3_per_atom": 32.83, "magnetic_order": "none", "formation_energy_with_spin_orbit_eV_per_atom": -0.702, "band_gap_with_spin_orbit_eV": 0.79, "least_direct_gap_with_spin_orbit_eV": 0.79, "dimensions_of_bonding": 3, "is_polar": false, "nearest_neighbours_Å": {"Au–Te": 2.63, "K–Au": 3.5}, "neighbours": {"K": "4 Au at 3.50 Å, 6 Te (4 at 3.73 and 2 at 3.75 Å) and 2 K at 4.12 Å", "Au": "2 Te at 2.63 Å, 2 Au at 2.85 Å and 4 K at 3.50 Å", "Te": "2 Au at 2.63 Å (66° apart) and 6 K (4 at 3.73 and 2 at 3.75 Å)"}, "lowest_mixture_of_other_formulas": [{"formula": "K3AuTe2", "space_group": "R-3c", "share_of_atoms": 0.5, "formation_energy_eV_per_atom": -0.981, "structure_is_by_analogy": true}, {"formula": "KAuTe2", "space_group": "P4/mbm", "share_of_atoms": 0.333, "formation_energy_eV_per_atom": -0.58, "structure_is_by_analogy": true}, {"formula": "Au", "share_of_atoms": 0.167}], "energy_above_that_mixture_meV_per_atom": -32}, "measured": ["Measured on KTeAu (P63/mmc): volume 30.36 Å³/atom (diffraction)."], "notes_on_the_results": {"notes": ["The crystal lies 13 meV per atom above another structure of this formula, a measured one (COD 1510208) in space group P6_3/mmc. That structure has a formation energy of −0.730 eV per atom and 30.5 Å³ per atom, and is listed with 6 atoms in its primitive cell. On its own mesh of k-points, that structure's gap is 0.1 eV in r²SCAN+rVV10 (a full calculation, which looks between those k-points, may find it up to 1 eV narrower, or closed).", "The relaxed crystal is itself among the listed phases, one built by analogy with a form of RbAuTe.", "No moments survive from a start with parallel spins.", "The band gap is direct, at Γ."], "on_the_method": {"known_error": "On compounds with a large volume per atom in our tests, it missed measured formation enthalpies by 0.06 eV per atom and volumes by 1.7% on average. Its competing phases and elements may have used any of our builds. Put on one zero, their energies agreed within 0.13 meV per atom in nine of ten, but about one magnetic run in fifty ended in another state."}}, "run_times": {"relaxation_and_ground_state": ["The learned potential PET-MAD, first guess at the structure, which DFT may not use (6 atoms): 15 s on 4 vCPUs (AMD EPYC).", "Our DFT code, r²SCAN+rVV10 single point, 4 runs (6 atoms): from 10 s (48 k-points, spin-polarised) to 21 s (200 k-points) on 4 vCPUs (Intel Xeon), summing to 59 s.", "Our DFT code, r²SCAN+rVV10 relaxation, 2 runs (6 atoms, 5 steps): 16 s (48 k-points) and 17 s (96 k-points) on 4 vCPUs (Intel Xeon).", "Our DFT code, r²SCAN+rVV10 single point with band energies (6 atoms, 120 k-points, bands at 138 k-points): 16 s on 16 vCPUs (Intel Xeon).", "Our DFT code, r²SCAN+rVV10 single point with band energies (6 atoms, 120 k-points, bands at 14 k-points): 10 s on 4 vCPUs (Intel Xeon).", "Our DFT code, r²SCAN+rVV10+SOC single point with band energies, 2 runs (6 atoms, 72 k-points): 9 s (with a search for the band edges over many further k-points) and 10 s (bands at 13 k-points) on 16 vCPUs (Intel Xeon).", "Together these used 17 vCPU-minutes."]}}